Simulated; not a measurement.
{"formula": "Rb5PaSe5", "space_group": "C2/m", "property": "refractive index and optical absorption", "method": {"name": "r²SCAN+rVV10 by independent particles, moved to HSE06's gap, without excitons, local fields, phonons or spin–orbit coupling", "program": "dft", "known_error": "In our tests on 54 crystals with direct gaps over 1.2 eV, it missed the refractive index measured below the gap by 3% on average, while Abbe numbers were about a quarter too high, and absorption near the edge was often only half the measured."}, "notes": ["If p, d or f levels of Pa form a band edge, spin–orbit coupling mixes them, which can brighten a weak or forbidden transition, though not one that parity forbids, and can shrink the spread between polarisations. r²SCAN+rVV10 misplaces the f levels of Pa, so the transitions from or to them are unreliable.", "The onsets share the error of HSE06's gap. In our three tests on gaps that end in an empty f level, HSE06 without spin–orbit coupling lay 0 to 1.1 eV above the measured optical gap.", "Coordinates of k are in the reciprocal axes of the conventional cell.", "The remaining notes are on the crystal's structure and ground state.", "Few compounds of Pa have been made, so a missing competing phase is likelier than usual.", "The gap in r²SCAN+rVV10 is typically 20 to 30% too narrow, by our tests.", "With spin–orbit coupling a gap in r²SCAN+rVV10 is usually too narrow, so it needn't be nearer the real one than the gap without."], "caution": "Some of these results are doubtful; see the notes after them.", "structure": {"cell": {"a": 15.597, "b": 6.248, "c": 9.142, "beta": 110.53}, "sites": [["Rb", "2a", 0, 0, 0], ["Rb", "4i", 0.2982, 0, 0.1933], ["Rb", "4i", 0.3289, 0, 0.6697], ["Pa", "2c", 0, 0, 0.5], ["Se", "2d", 0, 0.5, 0.5], ["Se", "4i", 0.1318, 0, 0.3674], ["Se", "4i", 0.1365, 0, 0.7929]], "relaxed_in": "r²SCAN+rVV10", "starting_structure": "a calculated one from the Open Quantum Materials Database"}, "values": {"refractive_index_at_long_wavelengths": 2.06, "electronic_permittivity": 4.24, "refractive_index_at_589_nm": 2.25, "refractive_index_at_589_nm_by_polarisation": {"at 12° from a": 2.19, "at 32° from c": 2.22, "along b": 2.34}, "birefringence_at_long_wavelengths": 0.036, "birefringence_at_589_nm": 0.154, "abbe_number": null, "onset_of_direct_absorption_at_1_per_μm_eV": 2.64, "onset_above_band_gap_eV": 0.02, "onset_of_direct_absorption_at_10_per_μm_eV": 2.67, "direct_absorption_at_589_nm_per_μm": 0, "efficiency_of_an_ideal_solar_cell_0.5_μm_thick_by_direct_absorption_percent": 10.0}, "ground_state": {"method": "r²SCAN+rVV10", "program": "dft", "energy_above_hull_meV_per_atom": 63, "magnetic_order": "none"}, "notes_on_the_results": {"notes": ["Every transition is moved up by 0.87 eV, which makes the least direct gap 2.62 eV, as in HSE06. That is also its band gap.", "The transition across r²SCAN+rVV10's least direct gap, at the zone-boundary point k = (0.5, 0.5, 0), is forbidden or nearly so: its Kane energy 2|p|²/m is under 0.01 eV. The first transition at that point whose mean Kane energy is 1 eV or more lies 2.28 eV higher. But absorption is strong just above that gap, so the transition across the least direct gap doesn't describe the edge.", "Some polarisation reaches 1 per μm at 2.63 eV, and at 2.73 eV all of them do, a spread of 0.11 eV. The first polarisation lies along b and the last at 27° from c, 90° apart.", "Up to 10 eV, the mean ε₂, smoothed by 0.1 eV, has peaks of 2.9 at 2.8 eV, 2.5 at 3.8 eV, 5.7 at 5.2 eV and 3.6 at 8.2 eV.", "The mean index rises by 0.3369 from 656 to 486 nm, for an Abbe number of 3.7, which doesn't count, since the crystal absorbs at or near those wavelengths.", "Sunlight (AM1.5G) offers 4.9 mA/cm² above the band gap of 2.62 eV, of which a film 500 nm thick on a mirror, with no reflection at its front, absorbs 4.7. With only the radiative loss of a perfect absorber with that gap, a film's efficiency would be 10.0%.", "Spin–orbit coupling, which is left out, narrows the least direct gap by 0.30 eV, and may move the onsets by as much. A solar cell's efficiency could be far from this one."]}, "run_times": {"this_property": ["HSE06 single point with band energies (11 atoms, 30 k-points, bands at 5 k-points): 6.2 min on 16 vCPUs (Intel Xeon).", "r²SCAN+rVV10 single point with independent-particle optics (11 atoms, 45 k-points, 152 bands, k·p interpolation between the k-points): 1.7 min on 4 vCPUs (Intel Xeon).", "r²SCAN+rVV10 single point with independent-particle optics (11 atoms, 45 k-points, 1 k-point for the optics, 36 empty bands): 75 s on 4 vCPUs (Intel Xeon).", "Together these used 1.8 vCPU-hours."]}}